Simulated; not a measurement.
{"formula": "ZnIn4Sn", "space_group": "P2_1/c", "property": "Mössbauer parameters", "of": {"nucleus": "119Sn"}, "method": {"name": "r²SCAN", "program": "dft", "known_error": "In our tests its isomer shifts missed 27 measured ones by 0.12 mm/s on average, and its splittings were typically a quarter off, and too large for tin(II)."}, "notes": ["The parameters are for atoms at rest. Velocities are for the γ ray of 23.87 keV. The splitting has the sign of eQVzz, for the excited level's tabulated quadrupole moment Q of −132 mb (Stone, IAEA, INDC(NDS)-0833, 2021).", "The isomer shift is against CaSnO₃ or SnO₂, from the density at the nucleus by a straight line that is fitted to the measured shifts of 27 sites. How well it ranks similar crystals hasn't been tested.", "Spin–orbit coupling is left out, which can move the gradients at and beside In and Sn. In our tests it moved some heavy elements' by next to nothing, and Bi's in Bi₂Se₃ by over half.", "The remaining notes are on the crystal's structure and ground state.", "r²SCAN puts grey tin, the reference for Sn, about 0.1 eV per atom too far below white tin, the metal (against the real difference in Mehl et al., arXiv:2010.07168). So a metal's formation energy can be about 0.1 eV too high for each Sn atom, as our fit to measured intermetallics also finds, with a wide scatter. That changes its energy above the hull only where elemental Sn is a competing phase."], "caution": "The crystal's structure or ground state is in some doubt; see the notes after the results.", "structure": {"cell": {"a": 4.329, "b": 8.806, "c": 16.067, "beta": 94.03}, "sites": [["Zn", "4e", 0.2358, 0.0794, 0.4783], ["In", "4e", 0.1181, 0.2741, 0.7312], ["In", "4e", 0.1963, 0.1054, 0.9468], ["In", "4e", 0.2667, 0.741, 0.9294], ["In", "4e", 0.3016, 0.5552, 0.1452], ["Sn", "4e", 0.3633, 0.5802, 0.6875]], "relaxed_in": "r²SCAN", "starting_structure": "a calculated one from the Alexandria database"}, "values": {"sites": {"Sn": {"isomer_shift_mm_per_s": 2.5, "quadrupole_splitting_mm_per_s": 0.51, "Vzz_1e21_V_per_m2": -5.73, "asymmetry": 0.64, "Vzz_axis": "at 45° to its shortest bond (to In)"}}}, "ground_state": {"method": "r²SCAN", "program": "dft", "energy_above_hull_meV_per_atom": 62, "magnetic_order": "none"}, "notes_on_the_results": {"notes": ["At Sn, a coarser mesh of k-points changes the quadrupole splitting by 0.04 mm/s.", "By Löwdin's projections, Sn's valence shell holds 1.45 s and 2.47 p electrons, of which the p orbital along the axis of Vzz holds 0.86 electrons, and the two across it 0.80 each on average. These counts move charge from anions to cations, so they compare only between sites with like neighbours, and to about 0.03 electron. In our tests an imbalance of under 0.2 electron followed the gradient poorly. In a few test crystals an s electron was worth about +3.6 mm/s of shift, and a p electron −0.4.", "The remaining notes are on the crystal's structure and ground state.", "The crystal's relaxation moved far from the starting structure.", "Started from a learned potential's guess instead, DFT relaxes the crystal into another form, with space group P2_1/c and 25.31 Å³ per atom, which is 3 meV per atom lower."]}, "run_times": {"this_property": ["r²SCAN single point with electric field gradients, 2 runs (24 atoms): 17 s (150 k-points) and 56 s (320 k-points) on 16 vCPUs.", "r²SCAN single point (24 atoms, 150 k-points): 70 s on 16 vCPUs (Intel Xeon).", "Together these used 38 vCPU-minutes."]}}